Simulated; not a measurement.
{"formula": "Sr4HfO6", "space_group": "R-3c", "property": "electronic permittivity and Born charges", "method": {"name": "HSE06 perturbation theory, with the ions held, on the structure from r²SCAN", "program": "dft", "known_error": "In our tests of HSE06 on 19 crystals without moments, the electronic permittivity was typically 2% from the measured one, and at worst 35% too low."}, "notes": ["Those differ slightly, which adds to the error of any difference between the runs, and can by itself fail a check.", "The indices and the reflectance, at normal incidence, hold well below the gap and above the vibrations, and the polarisability is by Clausius and Mossotti's relation. A single permittivity is a mean over directions, and the single index and the reflectance follow from the mean electronic permittivity. The principal indices are listed lowest first, and the birefringence is their spread.", "Tensors have x along a and y in the plane of a and b, and a Born tensor is that of the atom at its site's listed position, with a row for each direction of the field. An element's sites are numbered in the structure's order.", "The structure's stability wasn't tested in HSE06.", "The values leave out spin–orbit coupling.", "The remaining notes are on the crystal's structure and ground state.", "The gap in r²SCAN is typically 20 to 30% too narrow, by our tests."], "caution": "Some of these results are doubtful; see the notes after them.", "values": {"electronic_permittivity": 3.51, "refractive_index": 1.87, "principal_refractive_indices": [1.857, 1.857, 1.905], "birefringence": 0.047, "reflectance_below_the_gap": 0.092, "electronic_polarisability_Å3_per_formula_unit": 18.7, "electronic_permittivity_tensor": [[3.45, 0, 0], [0, 3.45, 0], [0, 0, 3.63]], "born_charges_e": [{"site": "Sr1", "mean": 2.38, "tensor": [[1.89, 0, 0], [0, 1.89, 0], [0, 0, 3.35]]}, {"site": "Sr2", "mean": 2.46, "tensor": [[2.4, 0, 0], [0, 2.67, 0.3], [0, 0.25, 2.33]]}, {"site": "Hf", "mean": 4.77, "tensor": [[4.61, 0.01, 0], [-0.01, 4.61, 0], [0, 0, 5.09]]}, {"site": "O", "mean": -2.42, "tensor": [[-2.06, 0.34, -0.25], [0.29, -2.65, 0.51], [-0.21, 0.45, -2.57]]}]}, "structure": {"cell": {"a": 9.924, "c": 12.12}, "sites": [["Sr", "6a", 0, 0, 0.25], ["Sr", "18e", 0.3572, 0, 0.25], ["Hf", "6b", 0, 0, 0], ["O", "36f", 0.0271, 0.1838, 0.3984]], "relaxed_in": "r²SCAN", "starting_structure": "a calculated one from the Alexandria database"}, "ground_state": {"method": "r²SCAN", "program": "dft", "energy_above_hull_meV_per_atom": 66, "magnetic_order": "none"}, "notes_on_the_results": {"notes": ["The field's k-mesh was a little too coarse. So HSE06's response is corrected by two thirds of the change that r²SCAN shows from that mesh to a converged one, since HSE06's electronic permittivity changed by about that share in our tests. Uncorrected, the mean electronic permittivity is 3.49."]}, "run_times": {"this_property": ["HSE06 single point (22 atoms, 2×2×2 k-mesh): 12 s on 16 vCPUs (AMD EPYC).", "HSE06 DFPT permittivity and Born charges with their ground state (22 atoms, 2×2×2 k-mesh): 4.7 min on 16 vCPUs (AMD EPYC).", "r²SCAN DFPT permittivity and Born charges with their ground state (22 atoms, 2×2×2 k-mesh): 1.7 min on 4 vCPUs (AMD EPYC).", "r²SCAN DFPT permittivity and Born charges with their ground state (22 atoms, 32 k-points, further k-points of its own for the field's response): 16 s on 16 vCPUs (AMD EPYC).", "Together these used 89 vCPU-minutes."]}}